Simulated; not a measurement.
{"formula": "BiAlOsO6", "space_group": "P312", "property": "Mössbauer parameters", "of": {"nucleus": "189Os"}, "method": {"name": "r²SCAN", "program": "dft", "known_error": "These runs use the DFT code's usual PAW data, as the ground state did."}, "notes": ["The parameters are for atoms at rest. Velocities are for the γ ray of 36.2 keV. The coupling is eQVzz, for the ground level's tabulated quadrupole moment Q of +860 mb (Stone, IAEA, INDC(NDS)-0833, 2021).", "The hyperfine field rests on the calculated magnetic order, leaves out its orbital and dipolar parts, which can be as large, and isn't given as a value. It has hardly been tested at this nucleus, and may be several times off.", "The isomer shift is against a source of ¹⁸⁹Ir, from the density at the nucleus by a straight line that is fitted to the measured shifts of 5 sites. So few sites, none of them in an alloy, make the known error itself unsure, and three of them are complex ions, which we calculated in salts of our own choice. We haven't compared this nucleus's calculated couplings with measured ones.", "Spin–orbit coupling is left out, which can move the gradients at and beside Bi and Os. In our tests it moved some heavy elements' by next to nothing, and Bi's in Bi₂Se₃ by over half.", "The gradients are those of the magnetic state, whose order, uneven filling of the orbitals or slight distortion can give a site a gradient or an asymmetry that the structure's symmetry forbids.", "The gradient at Os depends on how its open d shell is filled, which spin–orbit coupling, left out here, can change. In our tests on four salts of Fe with nearly degenerate d orbitals, the splittings were mostly 1.6 to 3 times too large.", "The remaining notes are on the crystal's structure and ground state.", "Without a U, r²SCAN can turn an insulating oxide or halide with moments into a metal.", "The magnetic orders were compared without spin–orbit coupling, which is strong on Os, and can change which is lowest.", "r²SCAN can give a metal moments that are too large, or that the real one lacks, and can choose the wrong order."], "caution": "The crystal's structure or ground state is in some doubt; see the notes after the results.", "structure": {"cell": {"a": 5.059, "c": 4.92}, "sites": [["Bi", "1a", 0, 0, 0], ["Al", "1d", "1/3", "2/3", 0.5], ["Os", "1f", "2/3", "1/3", 0.5], ["O", "6l", 0.0031, 0.3753, 0.2872]], "relaxed_in": "r²SCAN", "starting_structure": "a calculated one from the Alexandria database"}, "values": {"sites": {"Os": {"isomer_shift_mm_per_s": -0.86, "quadrupole_coupling_mm_per_s": -6.54, "Vzz_1e21_V_per_m2": -9.18, "asymmetry": 0.72, "Vzz_axis": "at 87° to its shortest bond (to O)", "contact_hyperfine_field_T": null}}}, "ground_state": {"method": "r²SCAN", "program": "dft", "energy_above_hull_meV_per_atom": 32, "magnetic_order": "antiferromagnetic", "kind_of_order_is_decided_in_this_method": false}, "notes_on_the_results": {"notes": ["At Os the calculation gives a contact hyperfine field of size 65.5 T.", "By Löwdin's projections in the DFT code, Os's d orbitals hold 5.60 electrons, and dxy + dx²−y² − (dxz + dyz)/2 − dz² is −0.21, with z along the axis of Vzz. These counts move charge from anions to cations, so they compare only between sites with like neighbours, and to about 0.03 electron. A positive imbalance makes Vzz more positive, but uneven p orbitals, which aren't counted, often outweigh it.", "The remaining notes are on the crystal's structure and ground state.", "The magnetic order is undecided, since the states that were compared may fill their orbitals differently.", "In its magnetic order, a distortion strains the crystal by up to 0.8% and shifts atoms by up to 0.06 Å, which is averaged out in the structure that is given."]}, "run_times": {"this_property": ["r²SCAN single point with electric field gradients (18 atoms, 936 k-points, spin-polarised): 2.6 min on 16 vCPUs (Intel Xeon).", "r²SCAN single point with electric field gradients on a coarser k-mesh as a check (18 atoms, 500 k-points, spin-polarised): 60 s on 16 vCPUs (Intel Xeon).", "r²SCAN single point (18 atoms, 500 k-points, spin-polarised): 1.8 min on 16 vCPUs (Intel Xeon).", "Together these used 87 vCPU-minutes."]}}